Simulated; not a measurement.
{"material": "amorphous Si₅₉C₄₁ at 2.449 g/cm³", "family": "covalent amorphous films", "design": {"base": "Si", "second": "C", "second_percent": 41, "third": null, "third_percent": 0, "fourth": null, "fourth_percent": 0, "packing": 97}, "nominal_atomic_percent": {"C": 41.0, "Si": 59.0}, "method": "One cell of this glass, which learned potentials quenched from the melt and DFT then relaxed. One cell's values scatter about the glass's. Springs hindered gas molecules from forming while it was hot, and where there is Si they also hinder any O from bonding to C or H. The density is an input. So fast a quench leaves far more dangling bonds than a real film has, and the composition may really crystallise or unmix. VASP then calculated the cells in r²SCAN+rVV10 at one k-point, without spin. A cell counts as relaxed if no force is over 0.15 eV/Å. A learned potential proposes how the ions follow a strain or a field, and directions in which it slides are pinned. That can leave one cell's modulus a fifth too high. The moduli are Voigt's averages, an upper bound. Neighbours are counted within 0.4 Å of the sum of their covalent radii but not across four-membered rings, and their means are over the atoms other than hydrogen. The mean bond length averages each kind of bond's median, and leaves out bonds to hydrogen. The formation energy is from the elements' crystals and molecules, whose runs had their own cutoff and k-meshes, with no correction. The electrons' responses are plain r²SCAN's. The spectrum is of independent electrons on a finer mesh, with the empty bands raised by HSE06's shift. The index is at 633 nm, from ε∞ in a finite field, with that spectrum's dispersion. A defect's absorption can pull a cell's index below √ε∞.", "check_against_measurements": {"summary": "Against measurements on deposited films, at their measured densities, this method's mean error, and its root-mean-square error in a change, were: Young's modulus 15% high and 31% (9 cases, and 4 with no value); index 31% high and 76% (10 cases, and 7 with no value); dielectric constant κ 4% low and 23% (13 cases, and 1 with no value). Over amorphous materials of all sorts, they were 1% high and 2% for 50 bond lengths, and 1% high and 13% for 53 coordination numbers. The index did no better than predicting no change. No formation energy or thermal conductivity was compared.", "properties": {"Young's modulus": {"bar": "missed, with an error in a change of 31%, against a bar of 22% and 143% for predicting no change", "least_change_taken_as_resolved": "37%"}, "dielectric constant κ": {"bar": "missed, with an error in a change of 23%, against a bar of 15% and 40% for predicting no change", "least_change_taken_as_resolved": "27%"}, "mean bond length": {"bar": "missed, with an error in a change of 2.7% among films, against a bar of 2% and 22% for predicting no change", "least_change_taken_as_resolved": "4%"}, "mean coordination number": {"bar": "missed, with an error in a change of 13% (15% among films), against a bar of 10% and 69% for predicting no change", "least_change_taken_as_resolved": "17%"}}, "failed": {"refractive index": "an error in a change of 76%, against a bar of 3.5% and 18% for predicting no change"}}, "atoms_in_the_cell": {"C": 41, "Si": 59}, "density_g_per_cm3": 2.449, "youngs_modulus_gpa": 184.666, "mean_coordination": 3.78, "mean_bond_length_angstrom": 2.028, "formation_energy_ev_per_atom": 0.323, "pressure_gpa": -9.131, "static_dielectric_constant": 15.963, "refractive_index": 3.473, "bulk_modulus_gpa": 93.176, "shear_modulus_gpa": 78.939, "electronic_dielectric_constant": 11.491, "hse06_gap_between_levels_at_gamma_ev": 0.952, "failures": [], "structure_from_the_learned_potential": {"cubic_cell_side_angstrom": 11.338, "positions_angstrom": {"C": [[7.189, 6.248, 8.736], [8.388, 2.271, 8.083], [0.229, 7.077, 4.791], [5.043, 9.866, 3.864], [8.11, 5.1, 2.928], [8.198, 2.983, 5.168], [2.491, 7.189, 9.759], [5.148, 8.213, 1.292], [9.836, 5.147, 9.668], [6.436, 1.265, 2.853], [0.731, 2.528, 2.392], [5.83, 4.814, 6.205], [10.798, 5.315, 1.186], [5.577, 1.399, 5.47], [0.67, 4.653, 6.639], [8.633, 1.339, 9.232], [9.258, 1.745, 2.437], [3.284, 3.224, 6.07], [3.182, 6.361, 5.373], [4.17, 4.817, 8.911], [3.661, 5.804, 0.734], [5.031, 10.573, 10.114], [11.087, 2.593, 10.978], [4.858, 7.427, 7.28], [7.938, 3.553, 8.093], [2.909, 8.194, 10.605], [8.847, 5.867, 6.005], [10.292, 5.874, 8.628], [5.164, 8.453, 8.396], [2.513, 9.177, 5.837], [2.446, 8.239, 2.756], [10.668, 4.094, 4.089], [4.537, 1.73, 8.439], [6.308, 7.005, 4.014], [7.685, 4.366, 0.055], [5.079, 4.047, 3.203], [2.029, 4.985, 3.322], [2.04, 10.294, 8.572], [1.389, 4.551, 9.868], [1.85, 7.273, 8.371], [7.039, 3.232, 0.471]], "Si": [[0.094, 2.772, 7.115], [8.009, 4.753, 9.584], [2.758, 0.463, 3.864], [0.209, 2.365, 4.216], [7.68, 4.353, 6.364], [5.533, 6.439, 0.637], [5.983, 9.385, 0.007], [2.723, 10.812, 6.847], [9.749, 0.701, 4.071], [10.772, 7.27, 1.413], [3.253, 9.503, 4.054], [4.923, 0.553, 7.077], [2.098, 1.362, 1.873], [5.446, 5.692, 7.924], [0.687, 8.856, 8.194], [0.61, 8.789, 5.744], [9.626, 8.832, 9.015], [5.176, 6.538, 5.502], [7.301, 1.614, 10.798], [3.077, 7.566, 6.793], [7.827, 0.723, 1.668], [6.006, 8.646, 2.93], [1.179, 0.246, 9.713], [6.264, 5.489, 2.816], [3.687, 2.408, 0.546], [5.804, 2.78, 1.944], [8.436, 10.856, 8.413], [10.849, 9.931, 3.949], [8.188, 6.516, 4.301], [0.822, 5.595, 8.291], [3.486, 4.532, 2.148], [7.215, 1.513, 4.615], [0.796, 11.06, 0.691], [8.965, 7.97, 0.158], [8.831, 6.778, 7.757], [6.031, 10.21, 8.421], [7.785, 9.647, 1.51], [10.819, 1.701, 1.307], [4.975, 3.334, 5.198], [5.012, 1.138, 10.134], [0.416, 4.365, 2.598], [9.273, 1.896, 6.359], [5.086, 0.336, 3.877], [2.007, 1.745, 5.847], [10.613, 1.661, 9.374], [1.984, 6.773, 3.921], [1.64, 2.678, 10.377], [2.297, 4.69, 5.463], [10.726, 5.433, 5.46], [11.104, 4.468, 10.863], [3.012, 5.44, 10.255], [3.934, 3.313, 7.94], [8.987, 3.517, 3.542], [3.394, 7.701, 1.084], [10.111, 7.741, 3.644], [6.28, 7.546, 9.809], [3.644, 9.481, 9.472], [8.762, 5.519, 1.188], [0.868, 9.081, 2.078]]}}, "structure_relaxed_by_dft": {"cubic_cell_side_angstrom": 11.338, "positions_angstrom": {"C": [[7.203, 6.261, 8.734], [8.385, 2.309, 8.072], [0.218, 7.072, 4.792], [5.033, 9.893, 3.856], [8.118, 5.112, 2.934], [8.196, 3.012, 5.172], [2.494, 7.179, 9.794], [5.144, 8.226, 1.287], [9.849, 5.121, 9.641], [6.387, 1.307, 2.821], [0.752, 2.506, 2.388], [5.828, 4.833, 6.196], [10.805, 5.312, 1.178], [5.593, 1.389, 5.454], [0.675, 4.64, 6.643], [8.625, 1.375, 9.226], [9.24, 1.785, 2.404], [3.276, 3.204, 6.079], [3.178, 6.362, 5.381], [4.188, 4.813, 8.938], [3.653, 5.786, 0.773], [5.064, 10.522, 10.093], [11.116, 2.576, 10.973], [4.863, 7.41, 7.283], [7.901, 3.58, 8.092], [2.87, 8.202, 10.647], [8.864, 5.877, 6.0], [10.319, 5.892, 8.618], [5.149, 8.427, 8.408], [2.521, 9.145, 5.842], [2.444, 8.235, 2.777], [10.682, 4.083, 4.091], [4.537, 1.708, 8.436], [6.314, 7.03, 4.01], [7.711, 4.35, 0.042], [5.063, 4.088, 3.232], [2.016, 4.98, 3.377], [2.063, 10.283, 8.569], [1.406, 4.538, 9.857], [1.867, 7.266, 8.377], [6.975, 3.25, 0.425]], "Si": [[0.083, 2.76, 7.125], [8.015, 4.754, 9.573], [2.723, 0.421, 3.87], [0.185, 2.338, 4.194], [7.673, 4.384, 6.357], [5.539, 6.444, 0.65], [5.995, 9.376, 0.017], [2.772, 10.766, 6.841], [9.661, 0.696, 4.01], [10.796, 7.269, 1.396], [3.252, 9.484, 4.084], [4.93, 0.541, 7.06], [2.098, 1.29, 1.848], [5.46, 5.68, 7.931], [0.71, 8.842, 8.214], [0.603, 8.781, 5.757], [9.65, 8.845, 9.043], [5.18, 6.556, 5.511], [7.267, 1.638, 10.747], [3.075, 7.546, 6.82], [7.8, 0.776, 1.639], [6.016, 8.666, 2.925], [1.212, 0.265, 9.695], [6.282, 5.511, 2.815], [3.717, 2.233, 0.457], [5.708, 2.822, 1.905], [8.468, 10.88, 8.358], [10.829, 9.927, 3.951], [8.195, 6.538, 4.304], [0.837, 5.592, 8.298], [3.515, 4.722, 2.31], [7.219, 1.552, 4.574], [0.763, 11.049, 0.68], [8.955, 7.996, 0.186], [8.86, 6.789, 7.753], [6.055, 10.173, 8.411], [7.784, 9.697, 1.523], [10.814, 1.695, 1.294], [4.97, 3.354, 5.227], [5.032, 1.069, 10.114], [0.418, 4.35, 2.588], [9.247, 1.907, 6.377], [5.06, 0.367, 3.896], [1.98, 1.736, 5.854], [10.631, 1.662, 9.367], [1.956, 6.789, 3.954], [1.665, 2.657, 10.338], [2.298, 4.687, 5.477], [10.728, 5.426, 5.464], [11.109, 4.458, 10.843], [3.023, 5.42, 10.263], [3.927, 3.294, 7.978], [8.989, 3.543, 3.545], [3.38, 7.718, 1.115], [10.103, 7.737, 3.62], [6.322, 7.53, 9.835], [3.647, 9.435, 9.468], [8.745, 5.526, 1.188], [0.861, 9.076, 2.09]]}}, "run_times": ["melt and quenches on learned NEPs in LAMMPS, and an anneal on PET-MAD-S 1.6, 6 runs (100 atoms): 4,509 to 6,367 s each on 4 vCPUs (AMD EPYC).", "r²SCAN+rVV10 relaxation in VASP, 6 runs (100 atoms): 355 to 939 s each on 16 vCPUs (AMD EPYC).", "r²SCAN response to a field in VASP, 3 runs (100 atoms): 661 to 1,560 s each on 16 vCPUs (AMD EPYC, Intel Xeon).", "r²SCAN+rVV10 force constants in VASP, 3 runs (100 atoms): 369 to 633 s each on 16 vCPUs (AMD EPYC, Intel Xeon).", "r²SCAN+rVV10 elastic constants in VASP, 6 runs (100 atoms): 544 to 1,054 s each on 16 vCPUs (AMD EPYC, Intel Xeon).", "HSE06 levels in VASP, 4 runs (100 atoms): 95 to 173 s each on 16 vCPUs (AMD EPYC, Intel Xeon).", "r²SCAN optical spectrum in VASP, 4 runs (100 atoms): 308 to 434 s each on 16 vCPUs (AMD EPYC, Intel Xeon).", "r²SCAN response to a field in VASP, with no result: 74 s on 16 vCPUs (AMD EPYC)."]}